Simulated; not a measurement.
{"formula": "CoNi4Ga5", "space_group": "P4/mmm", "property": "plasma frequency and Fermi velocity", "method": {"name": "r²SCAN", "program": "The DFT code and BoltzTraP2 26.3.1", "known_error": "In our tests on 28 metals, its plasma frequencies missed the measured ones by 13% in the median and were mostly too high, most of all in the magnets Fe and FeSn, at 1.7 and 2.6 times the measured."}, "notes": ["BoltzTraP2 interpolated the bands from 1071 irreducible k-points. The sums over the Fermi surface are at 300 K, without spin–orbit coupling. The plasma frequency is Drude's, unscreened. All electrons are taken to have one mean free path λ, which isn't calculated. Correlations that make electrons heavier are left out.", "These are the figures of the magnetic order that is given, and can change much with that order.", "The remaining notes are on the crystal's structure and ground state.", "r²SCAN puts the magnetic metals Cr, Fe and Co too low in energy beside many of their compounds, so one that has been made can seem unstable, most of all where that element is among its competing phases.", "r²SCAN can give a metal moments that are too large, or that the real one lacks, and can choose the wrong order."], "structure": {"cell": {"a": 2.888, "c": 14.245}, "sites": [["Co", "1a", 0, 0, 0], ["Ni", "2g", 0, 0, 0.1992], ["Ni", "2g", 0, 0, 0.3987], ["Ga", "1d", 0.5, 0.5, 0.5], ["Ga", "2h", 0.5, 0.5, 0.0979], ["Ga", "2h", 0.5, 0.5, 0.2994]], "relaxed_in": "r²SCAN", "starting_structure": "a calculated one from the Alexandria database"}, "values": {"plasma_frequency_eV": 6.15, "rms_fermi_velocity_1e5_m_per_s": 6.67, "resistivity_times_mean_free_path_1e-16_ohm_m2": 9.01, "lowest_plasma_frequency_eV": 5.33, "highest_plasma_frequency_eV": 6.52, "resistivity_times_mean_free_path_along_best_axis_1e-16_ohm_m2": 7.92, "resistivity_times_mean_free_path_along_worst_axis_1e-16_ohm_m2": 12.5, "spin_polarisation_of_current_percent": 28}, "ground_state": {"method": "r²SCAN", "program": "dft", "energy_above_hull_meV_per_atom": 49, "magnetic_order": "ferromagnetic"}, "notes_on_the_results": {"notes": ["The plasma frequency is 6.52 eV in the ab plane and 5.33 along c, with a root mean square of 6.15.", "The resistivity times λ is 7.92 × 10⁻¹⁶ Ω m² in the ab plane and 12.5 along c, with a harmonic mean of 9.01.", "The mean plasma frequency is 4.92 eV for the majority spin and 3.69 eV for the minority spin, which add in squares. In these sums the two spins have 0.20 and 0.19 states per eV and atom, with root-mean-square velocities of 7.43 and 5.75 × 10⁵ m/s. With one relaxation time, the current's spin polarisation is 28%, in favour of the majority spin."]}, "run_times": {"this_property": ["r²SCAN single point with band energies, 8 runs (10 atoms, 784 k-points, spin-polarised): from 17 s (bands at 84 k-points) to 36 s (bands at 535 k-points) on 16 vCPUs (AMD EPYC), summing to 3.5 min.", "BoltzTraP2, band interpolation and Boltzmann transport, 4 runs (10 atoms, 13 bands): from 14 s (455 irreducible k-points) to 24 s (180 irreducible k-points) on 4 vCPUs (AMD EPYC), summing to 77 s.", "Together these used 60 vCPU-minutes."]}}